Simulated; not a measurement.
{"formula": "Y3Ga5O12", "space_group": "Ia-3d", "property": "point defect", "of": {"defect": "Zr on Y's site"}, "method": {"name": "r²SCAN supercell at one k-point, searched from several starting structures in PBEsol, corrected for its size, and set against HSE06's band edges", "program": "VASP 6.6.1, with our DFT code for the band edges and the permittivity, and pydefect 0.10.1 for the correction", "known_error": "Twenty donors' levels were 0.15 eV from measured ones on average, but the seven deeper than 0.1 eV were 0.4 off and the worst 1.4; formation energies were 0.5 eV off for Schottky and Frenkel pairs, nearly all in halides, and a like calculation of neutral oxygen vacancies was 0.8 eV off."}, "notes": ["Charges from +1 to −1 were calculated, in a supercell of 80 atoms whose images lie 10.6 Å apart. There, at one mean-value k-point, away from Γ, VASP relaxed nine defect structures with PBEsol, and then, with r²SCAN, the best at each charge that the defect held. A relaxation stops, often at its first step in the second functional, once it is predicted to gain under 4 meV more in the first or 8 meV in the second, and that gain is counted. One that runs out of steps may have up to 50 meV left. The size correction (after Kumagai and Oba) uses a static permittivity of 12.5.", "The remaining notes are on the crystal's structure and ground state.", "The gap in r²SCAN is typically 20 to 30% too narrow, by our tests."], "caution": "Some of these results are doubtful; see the notes after them.", "structure": {"cell": {"a": 12.282}, "sites": [["Y", "24c", 0.125, 0, 0.25], ["Ga", "16a", 0, 0, 0], ["Ga", "24d", 0.375, 0, 0.25], ["O", "96h", 0.0276, 0.0552, 0.6499]], "relaxed_in": "r²SCAN", "starting_structure": "a measured one from the Crystallography Open Database"}, "values": {"host_band_gap_eV": 5.35, "stable_charges": [1, 0], "further_charges_may_be_stable": true, "transition_levels": [{"charges": "+1/0", "above_valence_band_eV": 4.49, "below_conduction_band_eV": 0.86, "kind": "electron localised at the defect"}], "formation_energy_with_fermi_level_at_valence_band_top_eV": {"+1": -3.08, "0": 1.4}, "formation_energy_with_fermi_level_in_mid_gap_eV": -0.41, "growth_for_these_energies": {"favours_the_defect": "most", "chemical_potentials_from_elements_at_0_K_eV": {"Zr": -4.51, "Y": -5.07}, "in_equilibrium_with": ["solid Ga₂O₃ from the Materials Project", "solid GaO from our own calculations", "solid ZrO₂ from the Materials Project"]}, "unpaired_electrons": {"+1": 0, "0": 1}, "capture_of_a_carrier": {"charge_before": 0, "captures": "hole", "zero_phonon_line_eV": 4.49, "relaxation_energy_eV": 0.82, "mean_phonon_energy_meV": 68, "huang_rhys_factor": 12.1, "classical_barrier_to_nonradiative_capture_eV": 4.11, "emission_peak_if_radiative_eV": 3.67, "emission_width_at_300_K_eV": 0.6}}, "ground_state": {"method": "r²SCAN", "program": "our DFT code", "energy_above_hull_meV_per_atom": 0, "magnetic_order": "none"}, "notes_on_the_results": {"notes": ["Aligned by the mean electrostatic potential, HSE06's valence-band top lies 0.77 eV below r²SCAN's, and its conduction-band bottom 0.32 eV above r²SCAN's, whose gap is 4.25 eV with the supercell's settings. Unless it is said below, a deep level stays put while those edges move, so its depth changes by that edge's shift.", "At the level (+1/0) the electron is localised on a single Zr (one with 8 O neighbours). Its energy is taken from the orbital that it fills, in the distorted cell with that orbital empty, since r²SCAN would spread it out, and moves with the conduction-band bottom from r²SCAN to HSE06. It isn't known whether the defect can turn negative, since no starting structure put a second electron into the first one's distortion.", "At a charge of +1, it has 8 O at 2.21 to 2.34 Å, where Y had 8 O at 2.34 to 2.44 Å. At a charge of 0 the defect has the localised electron. 81% of its orbital is on one Zr. The Zr's 8 bonds to O, of 2.21 to 2.34 Å, lengthen by between 0.05 and 0.08 Å.", "At a charge of 0 the defect can capture a hole from the valence-band top, which frees 4.49 eV. The atoms then move, by 1.3 amu^½ Å in mass-weighted distance, and give 0.82 eV to phonons, so the emission peaks at 3.67 eV. Of that relaxation, 0.36 eV is the correction for the cell's size, mostly for the ions' polarisation beyond it. The motion and its forces are only those within the cell. By the forces that set off that motion, the phonons' mean energy is 68 meV, and so the Huang–Rhys factor is 12. That makes the band 0.55 eV wide at half its height in the cold, and 0.60 eV at 300 K. The two states' parabolas cross 4.1 eV up, which is the classical barrier to capture without light. Any error in HSE06's gap passes into these energies. Stiff modes rule the phonons' mean energy, so the Huang–Rhys factor is a lower bound. The hole is taken from its band's edge, though by this method it first traps itself in this crystal, by 0.60 eV, which would lower the zero-phonon line by as much. In our tests in GaN, this method's emission peaks were 0.15 to 0.9 eV too low.", "Where Zr has a partly filled d or f shell, its levels are less sure, since r²SCAN misplaces such a shell. At a charge of −1 the extra electrons spread widely from each of the search's usual starting structures that settled in PBEsol, whose conduction band lies too low. So four distorted starting structures were relaxed again at a k-point where that band lies 1.09 eV higher. The lowest structure that kept those electrons localised was relaxed in r²SCAN at the usual k-point, and kept them there too.", "With the Fermi level at the valence-band top, the formation energy is 8.44 eV at a charge of −1. By these runs that charge is never stable, and in a larger cell the defect may not keep it.", "O₂ is taken as no richer than at 1000 K and 1 bar, and all else is at 0 K. With the Fermi level less than 3.08 eV above the valence-band top its energy is below zero, so it would form until it had pushed the Fermi level back.", "Only the nearest neighbours are listed, so longer bonds may be left out. HSE06 often makes so wide a gap too narrow, by a few tenths of an eV or, in the widest, by over 2 eV, so levels may lie further from one edge or both than is given, and one just inside the true gap may be missed. The edges' error also passes into the formation energies of charged states, and of those with a shallow or localised carrier."]}, "run_times": {"this_property": ["Our DFT code, r²SCAN single point (80 atoms, 3×3×3 k-mesh): 10 s on 16 vCPUs (AMD EPYC).", "Our DFT code, HSE06 single point (80 atoms, 2×2×2 k-mesh): 2.6 min on 32 vCPUs (AMD EPYC).", "Our DFT code, r²SCAN single point with band energies (80 atoms, 3×3×3 k-mesh, bands at 4 k-points): 16 s on 16 vCPUs (AMD EPYC).", "Our DFT code, r²SCAN DFPT Γ-point phonons, permittivity and Born charges with their ground state (80 atoms, 3×3×3 k-mesh, further k-points of its own for the field's response): 7.0 min on 16 vCPUs (AMD EPYC).", "pydefect, finite-size charge corrections, 15 runs: 2 to 3 s each on 4 vCPUs (AMD EPYC), summing to 34 s.", "Its runs, timed or not, include those on the perfect crystal, and any on an element, but not those behind its hull of competing phases."]}}